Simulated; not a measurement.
{"formula": "AgCu2PS4", "space_group": "I-42m", "property": "point defect", "of": {"defect": "Nd on Ag's site"}, "method": {"name": "r²SCAN supercell at one k-point, searched from several starting structures in PBEsol, corrected for its size, and set against HSE06's band edges, with the 4f electrons of Nd held in the core, as many as Nd³⁺ has", "program": "VASP 6.6.1, with our DFT code for the band edges and the permittivity, and pydefect 0.10.1 for the correction", "known_error": "This sort of defect wasn't checked systematically, but donors' levels deeper than 0.1 eV were 0.4 eV from measured ones on average, and anion vacancies' 0.6 eV; any level at which the 4f shell of Nd gains or loses an electron is missing, and so is any charge that needs one; formation energies were 0.5 eV off for Schottky and Frenkel pairs, nearly all in halides, and a like calculation of neutral oxygen vacancies was 0.8 eV off."}, "notes": ["Charges from +2 to −2 were calculated, in a supercell of 48 atoms whose images lie 10.0 Å apart. There, at one mean-value k-point, away from Γ, VASP relaxed 20 defect structures with PBEsol, and then, with r²SCAN, the best at each charge that the defect held. A relaxation stops, often at its first step in the second functional, once it is predicted to gain under 4 meV more in the first or 8 meV in the second, and that gain is counted. One that runs out of steps may have up to 50 meV left. The size correction (after Kumagai and Oba) uses a static permittivity of 9.8 to 10.0 by axis.", "Only the nearest neighbours are listed, so longer bonds may be left out.", "The remaining notes are on the crystal's structure and ground state.", "r²SCAN puts Cu's and Ag's filled d levels too high, so such a compound's gap is typically 0.6 to 1.1 eV too narrow, and can close."], "caution": "Some of these results are doubtful; see the notes after them.", "values": {"stable_charges": null, "transition_levels": null, "formation_energy_with_fermi_level_at_valence_band_top_eV": null, "formation_energy_with_fermi_level_in_mid_gap_eV": null}, "structure": {"cell": {"a": 5.503, "c": 9.73}, "sites": [["Ag", "2a", 0, 0, 0], ["Cu", "4d", 0, 0.5, 0.25], ["P", "2b", 0, 0, 0.5], ["S", "8i", 0.2139, 0.2139, 0.3722]], "relaxed_in": "r²SCAN", "starting_structure": "a calculated one from the Alexandria database"}, "ground_state": {"method": "r²SCAN", "program": "our DFT code", "energy_above_hull_meV_per_atom": 0, "magnetic_order": "none"}, "notes_on_the_results": {"notes": ["The band edges are HSE06's, by our DFT code, 2.5 eV apart. Aligned by the mean electrostatic potential, HSE06's valence-band top lies 0.70 eV below r²SCAN's, and its conduction-band bottom 0.19 eV above r²SCAN's, whose gap is 1.64 eV with the supercell's settings. Unless it is said below, a deep level stays put while those edges move, so its depth changes by that edge's shift.", "The defect's levels aren't settled, since at a charge of −1 and −2 the whole cell rearranged. Started from the same rearrangement, the perfect supercell gains nothing that matters in PBEsol, so the rearrangement is the defect's own, and reaches too far for this cell.", "The study goes on without counting those runs of the defect, so none of the numbers below is settled. As the Fermi level rises through the gap, the defect's charge goes from +2 to 0, then −2. (+2/0) lies 1.25 eV above the valence-band top and 1.28 eV below the conduction-band bottom. It takes more than one electron at once, but there the charge +1 lies 0.08 eV higher, so near that a negative U isn't shown. (0/−2) lies 2.15 eV above the valence-band top and 0.38 eV below the conduction-band bottom. It takes more than one electron at once (negative U), and there the charge −1 lies 0.19 eV higher.", "At a charge of +2, it has 5 S at 2.74 to 3.29 Å, where Ag had 4 S at 2.55 Å, and lies 0.5 Å off the site. At a charge of 0, it has 6 S at 2.64 to 3.03 Å and 1 Cu at 3.14 Å, where Ag had 4 S at 2.55 Å, and lies 0.9 Å off the site, and one S atom has moved 0.9 Å towards the defect's site. At a charge of −2, it has 5 S at 2.61 to 3.13 Å and 1 Cu at 3.09 Å, where Ag had 4 S at 2.55 Å, and lies 1.1 Å off the site, and one S atom has moved 1.4 Å away from the defect's site.", "Formation energy, not settled: 3.07 eV with the Fermi level in mid-gap (0.56 eV at the valence-band top and 2.31 eV at the conduction-band bottom), under the conditions of growth that favour the defect most, with chemical potentials, counted from the elements at 0 K, of −5.43 eV for Nd and 0.00 eV for Ag, in equilibrium with elemental Ag, solid Ag₃PS₄ from the Materials Project and solid NdPS₄ from the Materials Project.", "At a charge of +1 the defect can capture a hole from the valence-band top, which frees 1.34 eV. Its luminescence isn't settled, since its levels aren't, so these numbers are only for information. The atoms then move, by 18.8 amu^½ Å in mass-weighted distance, and give 0.10 eV to phonons, so the emission peaks at 1.24 eV. By the forces that set off that motion, the phonons' mean energy is 34 meV, and so the Huang–Rhys factor is 2.9. That makes the band 0.14 eV wide at half its height in the cold, and 0.18 eV at 300 K. The two states' parabolas cross 3.9 eV up, which is the classical barrier to capture without light. Any error in HSE06's gap passes into these energies. This capture is at the level (+2/+1), 1.34 eV above the valence-band top and 1.19 eV below the conduction-band bottom. That isn't among the levels above, since the state at a charge of +1 misses being stable by 0.08 eV where it comes nearest. In that state, with one unpaired electron and 34% of the atoms' spin on one Nd, it has 6 S at 2.74 to 3.10 Å and 4 Cu at 3.26 to 3.31 Å, where Ag had 4 S at 2.55 Å, and lies 0.8 Å off the site.", "At a charge of −1 and −2 at least one starting structure didn't settle, or rearranged the whole cell, and is left out. The 4f electrons of Nd are held in the core, so any band edge, level or trapping that they would bring is left out.", "These further numbers aren't settled. States at a charge of −1 and −2 aren't counted, since the whole cell rearranged. If they are counted, then by r²SCAN's own states, at +2, +1, 0, −1 and −2, (0/−2) lies 0.68 eV below the conduction-band bottom, and the uncounted state at a charge of −1 misses being stable by 0.17 eV.", "Another form of this crystal is 2 meV per atom lower, so this one may be unstable to a distortion that this supercell can't hold."]}, "run_times": {"this_property": ["Our DFT code, r²SCAN single point (8 atoms, 75 k-points): 4 s on 4 vCPUs (AMD EPYC).", "Our DFT code, HSE06 single point with band energies (8 atoms, 75 k-points, bands at 3 k-points): 39 s on 16 vCPUs (AMD EPYC).", "Our DFT code, r²SCAN single point with band energies (8 atoms, 147 k-points, bands at 4 k-points): 10 s on 4 vCPUs (AMD EPYC).", "Our DFT code, r²SCAN DFPT Γ-point phonons, permittivity and Born charges with their ground state (8 atoms, 5×5×5 k-mesh, further k-points of its own for the field's response): 34 s on 16 vCPUs (AMD EPYC).", "pydefect, finite-size charge corrections, 27 runs: 1 to 3 s each on 4 vCPUs (AMD EPYC), summing to 61 s.", "Its runs, timed or not, include those on the perfect crystal, and any on an element, but not those behind its hull of competing phases."]}}